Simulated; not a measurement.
{"formula": "FeRu3", "space_group": "Pmmn", "property": "magnetocrystalline anisotropy and orbital moments", "method": {"name": "r²SCAN with spin–orbit coupling, in the projected form, by second variation, summed by tetrahedra", "program": "dft", "known_error": "On 20 ferromagnetic metals in our tests, given their measured structures and orders, it had the measured easy direction for 16 and the anisotropy constant within a factor of two for 10, but another order can reverse its sign. r²SCAN has no unique form for spins that can tilt. On 60 random magnets with small cells, in the DFT code but with smearing, older PAW data and coarser k-meshes, the spin–orbit part in its multicollinear form, which we trust less, differed from the projected form's by a median of 21%, and had the other sign for 6. In the projected form, second variation came within 10% of self-consistent runs for 56 of the 58 of those that had both."}, "notes": ["The anisotropy is for 0 K, and includes the dipolar energy. We haven't tested the orbital moments against measurements.", "An element's sites are numbered as they come in the structure.", "The remaining notes are on the crystal's structure and ground state.", "r²SCAN puts the magnetic metals Cr, Fe and Co too low in energy beside many of their compounds, so one that has been made can seem unstable, most of all where that element is among its competing phases.", "r²SCAN can give a metal moments that are too large, or that the real one lacks, and can choose the wrong order."], "structure": {"origin_choice": 2, "cell": {"a": 4.241, "b": 5.342, "c": 4.631}, "sites": [["Fe", "2a", 0.25, 0.25, 0.1616], ["Ru", "2b", 0.25, 0.75, 0.1585], ["Ru", "4e", 0.25, 0.5022, 0.6665]], "relaxed_in": "r²SCAN", "starting_structure": "a calculated one from the Alexandria database"}, "values": {"anisotropy_constant_MJ_per_m3": 0.18, "anisotropy_energy_meV_per_magnetic_atom": 0.06, "easy_axis": "c", "hard_axis": "b", "direction_is_clear_of_the_k_point_error": true, "orbital_moments_μB": {"spins along c": {"Fe": 0.066, "Ru1": 0.029, "Ru2": 0.017}, "spins along a": {"Fe": 0.063, "Ru1": 0.037, "Ru2": 0.017}}}, "ground_state": {"method": "r²SCAN", "program": "dft", "energy_above_hull_meV_per_atom": 85, "magnetic_order": "antiferromagnetic"}, "notes_on_the_results": {"notes": ["In the calculated order, spins are parallel out to 4.24 Å, and opposed in all of the Fe–Fe pairs at 4.63 Å and in none at 5.34 Å. The real crystal's pattern can be another.", "Spin–orbit coupling is added to the collinear state by second variation. In r²SCAN the spin moments within atomic spheres are Fe ±2.76, Ru1 ±0.40, Ru2 ±0.18 μB. The magnetic atoms are taken to be those of Fe.", "The easiest direction is c. Spins along a cost 0.060 meV per magnetic atom more, and along b, the hardest, 0.172. The barrier between the first two is K = 0.184 MJ/m³, to within about 0.047 from the k-points and how they are summed.", "In meV per magnetic atom, the energy along a less that along c is made of +0.091 from spin–orbit coupling in second variation with smearing, −0.018 from removing the smearing and −0.013 from the dipolar fields between the atoms (without a sample's shape). Half the change in each element's spin–orbit energy is Fe +0.016, Ru +0.067. That splits what two elements cause together equally between them, and would add up to the first part if second order were exact.", "Orbital moments are means over a site's atoms, projected on orthogonalised (Löwdin) atomic orbitals, in second variation, and positive where parallel to the atom's spin.", "The dipolar part is summed over the spin density of the run without spin–orbit coupling. It leaves out each atom's field on itself, taking an atom to be all the points that lie nearest to it.", "In its projected form, r²SCAN sees the spin density only along the direction that is being tested, so a tilt of the spins away from that direction has no exchange field.", "The finest k-mesh has 1,728 points. The directions' energies are summed on it by tetrahedra, which have no smearing but converge more slowly with the k-mesh. The density, the spin and orbital moments and the elements' shares have a Gaussian smearing of 0.1 eV. The PAW data and the cutoff, of 561 eV, are the defaults of the DFT code."]}, "run_times": {"this_property": ["r²SCAN single point (16 atoms, 216 k-points, spin-polarised): 20 s on 8 vCPUs (Intel Xeon).", "NumPy and SciPy, dipolar sum over the spin density: 4 s on 8 vCPUs (Intel Xeon).", "r²SCAN single point with force-theorem magnetic anisotropy, continued from the converged state (16 atoms, 216 k-points, 1,728-point k-mesh for the non-self-consistent bands, spin-polarised): 5.8 min on 8 vCPUs (Intel Xeon).", "Together these used 50 vCPU-minutes."]}}